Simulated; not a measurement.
{"formula": "V6CN3", "space_group": "R3", "property": "relaxed structure and formation energy", "method": {"name": "r²SCAN", "program": "dft", "known_error": "On compounds other than oxides and halides in our tests, it missed measured formation enthalpies by 0.06 eV per atom and volumes by 1.6% on average. Its competing phases and elements may have used any of our builds. Put on one zero, their energies agreed within 0.13 meV per atom in nine of ten, but about one magnetic run in fifty ended in another state."}, "notes": ["A learned potential took the relaxation's first steps, and DFT finished it. No distortion of lower symmetry was looked for, except any that an order of spins or orbitals brings, so the crystal may be unstable against one.", "The hull is built from a list of measured and predicted phases of these elements, in the same method. Most of those were relaxed by a learned potential and then loosely by DFT, which in a few left the potential's cell as it was.", "In our tests the cohesive energies of 22 transition metals missed by 0.4 eV per atom on average, and a compound carries its elements' errors in proportion.", "The states at the Fermi level are averaged over about 0.1 eV.", "A label such as V1 counts that element's sites, in the structure's order.", "The formation energy is relative to bcc V, graphite and N₂ molecules.", "Our list of phases has no other structure of this formula, so none was compared."], "values": {"formation_energy_eV_per_atom": -1.015, "energy_above_hull_meV_per_atom": 46, "cohesive_energy_eV_per_atom": 6.02, "band_gap_eV": 0.0, "states_at_fermi_level_per_eV_per_atom": 0.43, "unenhanced_sommerfeld_coefficient_mJ_per_K2_per_mol_of_atoms": 1.0, "density_g_per_cm3": 6.08, "volume_Å3_per_atom": 9.82, "magnetic_order": "none", "dimensions_of_bonding": 3, "is_polar": true, "nearest_neighbours_Å": {"V–N": 1.96, "V–C": 1.98}, "neighbours": {"V1": "3 N (1 at 1.96, 1 at 1.97 and 1 at 2.05 Å), 1 C at 2.06 Å and 12 V at 2.75 to 2.90 Å", "V2": "3 N (1 at 1.96, 1 at 2.04 and 1 at 2.05 Å), 1 C at 1.98 Å and 12 V at 2.72 to 2.91 Å", "C": "6 V (3 at 1.98 and 3 at 2.06 Å)", "N1": "6 V (3 at 1.96 and 3 at 2.04 Å)", "N2": "6 V (3 at 1.97 and 3 at 2.05 Å)", "N3": "6 V (3 at 1.96 and 3 at 2.05 Å)"}, "lowest_mixture_of_other_formulas": [{"formula": "V2N", "space_group": "P-31m", "share_of_atoms": 0.54, "formation_energy_eV_per_atom": -1.094, "structure_is_from": "the Materials Project"}, {"formula": "VN", "space_group": "P-6m2", "share_of_atoms": 0.24, "formation_energy_eV_per_atom": -1.355, "structure_is_from": "the Materials Project"}, {"formula": "V6C5", "space_group": "P3_112", "share_of_atoms": 0.22, "formation_energy_eV_per_atom": -0.662, "structure_is_from": "the Materials Project"}], "energy_above_that_mixture_meV_per_atom": 46}, "structure": {"cell": {"a": 4.917, "c": 14.075}, "sites": [["V", "9b", 0.0027, 0.6786, 0], ["V", "9b", 0.0025, 0.3211, 0.5001], ["C", "3a", 0, 0, 0.0929], ["N", "3a", 0, 0, 0.4077], ["N", "3a", 0, 0, 0.5931], ["N", "3a", 0, 0, 0.9076]], "relaxed_in": "r²SCAN", "before_relaxation": {"source": "a calculated one from the Alexandria database", "space_group": "R3", "cell": {"a": 4.953, "c": 14.155}, "sites": [["V", "9b", 0.0022, 0.6793, 0], ["V", "9b", 0.0026, 0.3205, 0.5], ["C", "3a", 0, 0, 0.0927], ["N", "3a", 0, 0, 0.4076], ["N", "3a", 0, 0, 0.593], ["N", "3a", 0, 0, 0.9075]]}}, "notes_on_the_results": {"notes": ["Through its 1 C and 3 N, each V shares edges with 4 V, and corners with 12 V (V–N/C–V 92 to 173°).", "The relaxed crystal is itself among the listed phases, one from Alexandria.", "No lower state came from starting with parallel or opposed spins."]}, "run_times": {"relaxation_and_ground_state": ["The learned potential PET-OMat, first guess at the structure, which DFT may not use (10 atoms): 11 s on 4 vCPUs (AMD EPYC).", "r²SCAN single point, 6 runs (10 atoms): from 9 s (7×7×7 k-mesh, light settings) to 34 s (7×7×7 k-mesh, spin-polarised, light settings) on 4 vCPUs (AMD EPYC), summing to 97 s.", "r²SCAN single point, 6 runs: from 10 s (10 atoms, 10×10×10 k-mesh) to 19 s (10 atoms, 7×7×7 k-mesh, spin-polarised, light settings) on 16 vCPUs (AMD EPYC), summing to 89 s.", "r²SCAN relaxation (10 atoms, 432 k-points, 7 steps): 15 s on 16 vCPUs (AMD EPYC).", "r²SCAN single point with band energies (10 atoms, 448 k-points, bands at 432 k-points): 16 s on 16 vCPUs (AMD EPYC).", "Together these used 39 vCPU-minutes."]}}